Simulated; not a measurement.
{"property": "binding energies and charge levels of a defect pair", "host": "monoclinic ZrO₂", "formula": "ZrO2", "space_group": "P2_1/c", "defect": "Sr on a site of Zr next to an interstitial H", "symbol": "Sr_Zr–H_i", "method": "The defects' values and the gaps are calculated by DFT, and not measured. The main ones are the hybrid HSE06's, with PBE0's and r²SCAN's beside them where those were obtained. The program is the DFT code, a plane-wave PAW code, at 420 eV, with one mean-value k-point in each supercell. In every functional the cell is held at r²SCAN's lattice, and the host's sites and the distances between them are r²SCAN's. At each charge r²SCAN relaxed many starts in the small cell (sites, bonds made or broken, spins and random moves), and the best of those in the main cell. HSE06 then relaxed the best few at the charges that might be stable, with further starts where a carrier might settle on one atom. PBE0, whose gap is wider, relaxed HSE06's lowest states again. Charged cells have Kumagai and Oba's correction (Phys. Rev. B 89, 195205), by our own code, with the static permittivity. Band edges are the perfect crystal's in the same functional, a hybrid's from a coarse mesh plus r²SCAN's change to a fine one, and they aren't shifted to the measured gap. As a check of the size, r²SCAN's lowest structures were relaxed again in the large cell. There is no spin–orbit coupling, dispersion term or vibrational energy. Each run's spin is collinear and fixed. Open shells with no net spin were tried only on dangling bonds in a covalent crystal, or where some moments had turned over by themselves. Holes on separate anions were mostly tried only with parallel spins, so their net spin is undecided.", "known_error": "Against 60 measured levels of pairs, most of them in Si and none a deep one in an oxide, this method's HSE06 missed by 0.09 eV on average and by at most 0.42, so close levels or spins may be in the wrong order, and 14 of the 60 came out metastable or at or beyond a band's edge. Against 18 measured binding energies HSE06 missed by 0.21 eV on average and by at most 0.74, nearly always binding too strongly. Other functionals' values weren't checked against measurements. Levels in wide-gap oxides and nitrides are probably less sure, since they move with the share of exact exchange. The large cell moved about 95% of r²SCAN's levels and bindings by 0.09 eV or less, though it tends to move a layered host's further. Searching 61 defects again, with three times the random moves, found a lower state in HSE06 for 5 of them, by 0.2 to 0.5 eV, and at 7 of 183 stable charges.", "definitions": "The two parts are nearest neighbours of their kinds of site, and an interstitial lies beside its partner or on an atom beside it. A binding energy is the separate parts' energy less the pair's, so it's positive where they attract. At a fixed charge the parts share it in the cheapest way that their counted states allow, which may leave a hole (h⁺) or an electron (e⁻) to the crystal. At a given Fermi level each has its own stable charge, and electrons come and go at that level. A neutral defect is the lowest of its neutral state and its charged ones with their carriers given to the crystal, at the band's edge or self-trapped. Each charge has the lowest sites, shape and spin that were found for it, so a level may join states on unlike sites. Levels are thermodynamic. Stable charges, structures and unlabelled values are HSE06's. A level at or just beyond an edge is of a localised state, and may lie inside the real gap, above all where HSE06's is too narrow. Another functional's values are for the same charges, from its own valence band, and may lie outside its own gap. They're left out where no such state was obtained in it, or its lowest isn't counted. A state isn't counted if a carrier has over 30% of its weight spread on the far half of the atoms, so shallow, hydrogen-like levels are missing, and such a donor or acceptor shows as charged across the gap. Nor is one in which the host breaks down at an extreme charge, by joining its anions with more holes than the parts bring or by further atoms leaving their sites, though most that have a milder charge's shape do count, as do most pairs with v_O at +2. Such states weren't searched in full. A state's energy is its cell's less the perfect cell's, with its electrons exchanged at the valence band's top and no reservoir for its atoms. Its nearest atoms are in Å from its middle. An atom's moment is the spin in its share of the cell, which can be a neighbour's dangling bond's. A small v is a vacancy.", "notes_with_values_in_HSE06_unless_they_name_another_method": ["Some of these results are doubtful; see the notes after them."], "band_gap_eV": {"HSE06": 5.21, "PBE0": 5.97, "r2SCAN": 4.16}, "binding_energies": {"at_fixed_charge": [{"reaction": "Sr_Zr(0) + H_i(+1) + h⁺ → Sr_Zr–H_i(+2)", "doubt": "Undecided, since in HSE06 it would move by -0.6 eV with the rearranged states that aren't counted.", "binding_eV": {"HSE06": 0.59}}, {"reaction": "Sr_Zr(0) + H_i(+1) → Sr_Zr–H_i(+1)", "binding_eV": {"HSE06": 0.32, "PBE0": 0.32, "r2SCAN": 0.33, "r2SCAN_in_the_large_cell": 0.31}}, {"reaction": "Sr_Zr(-2) + H_i(+1) → Sr_Zr–H_i(-1)", "binding_eV": {"HSE06": 0.68, "PBE0": 0.68, "r2SCAN": 0.67, "r2SCAN_in_the_large_cell": 0.68}}, {"reaction": "Sr_Zr(-2) + H_i(-1) → Sr_Zr–H_i(-3)", "binding_eV": {"HSE06": -0.07, "PBE0": -0.06, "r2SCAN": -0.02, "r2SCAN_in_the_large_cell": -0.02}}], "by_fermi_level_in_HSE06": [{"fermi_level": "the host's own trapped hole's", "reaction": "Sr_Zr(+2) + H_i(+1) + e⁻ → Sr_Zr–H_i(+2)", "doubt": "Undecided, since in HSE06 it would move by -0.8 eV with the rearranged states that aren't counted.", "binding_eV": {"HSE06": 0.24}}, {"fermi_level": "mid-gap", "reaction": "Sr_Zr(-2) + H_i(+1) → Sr_Zr–H_i(-1)", "binding_eV": {"HSE06": 0.68}}, {"fermi_level": "the conduction band's bottom", "reaction": "Sr_Zr(-2) + H_i(-1) → Sr_Zr–H_i(-3)", "binding_eV": {"HSE06": -0.07}}], "between_neutral_defects_in_HSE06": {"binding_eV": {"HSE06": 4.04}, "with_their_carriers_in_the_crystal": []}}, "stable_charges_in_HSE06": [2, 1, -1, -3], "charge_transition_levels": [{"transition": "(+2/+1)", "above_valence_band_eV": {"HSE06": 0.45, "r2SCAN": -0.29}, "below_conduction_band_in_HSE06_eV": 4.76}, {"transition": "(+1/-1)", "above_valence_band_eV": {"HSE06": 1.1, "PBE0": 1.48, "r2SCAN": 0.35, "r2SCAN_in_the_large_cell": 0.35}, "below_conduction_band_in_HSE06_eV": 4.11}, {"transition": "(-1/-3)", "above_valence_band_eV": {"HSE06": 4.37, "PBE0": 4.76, "r2SCAN": 3.58, "r2SCAN_in_the_large_cell": 3.58}, "below_conduction_band_in_HSE06_eV": 0.83}], "levels_of_metastable_charges_between": [{"transition": "(+1/0)", "above_valence_band_eV": {"HSE06": 1.28, "r2SCAN": 0.41}, "below_conduction_band_in_HSE06_eV": 3.92}, {"transition": "(0/-1)", "above_valence_band_eV": {"HSE06": 0.91, "r2SCAN": 0.29}, "below_conduction_band_in_HSE06_eV": 4.3}, {"transition": "(-2/-3)", "above_valence_band_eV": {"HSE06": 3.52, "r2SCAN": 2.75}, "below_conduction_band_in_HSE06_eV": 1.69}], "parts_alone": {"Sr_Zr": {"stable_charges_in_HSE06": [2, 0, -2], "charge_transition_levels": [{"transition": "(+2/0)", "above_valence_band_eV": {"HSE06": 0.35, "PBE0": 0.72}, "below_conduction_band_in_HSE06_eV": 4.86}, {"transition": "(0/-2)", "above_valence_band_eV": {"HSE06": 1.28, "PBE0": 1.67, "r2SCAN": 0.52, "r2SCAN_in_the_large_cell": 0.53}, "below_conduction_band_in_HSE06_eV": 3.93}], "levels_of_metastable_charges_between": [{"transition": "(+2/+1)", "above_valence_band_eV": {"HSE06": 0.53, "PBE0": 0.91}, "below_conduction_band_in_HSE06_eV": 4.68}, {"transition": "(+1/0)", "above_valence_band_eV": {"HSE06": 0.17, "PBE0": 0.54, "r2SCAN": -0.39, "r2SCAN_in_the_large_cell": -0.35}, "below_conduction_band_in_HSE06_eV": 5.03}, {"transition": "(0/-1)", "above_valence_band_eV": {"HSE06": 1.52, "PBE0": 1.9, "r2SCAN": 0.61, "r2SCAN_in_the_large_cell": 0.63}, "below_conduction_band_in_HSE06_eV": 3.69}, {"transition": "(-1/-2)", "above_valence_band_eV": {"HSE06": 1.05, "PBE0": 1.43, "r2SCAN": 0.42, "r2SCAN_in_the_large_cell": 0.43}, "below_conduction_band_in_HSE06_eV": 4.16}]}, "H_i": {"stable_charges_in_HSE06": [1, -1], "charge_transition_levels": [{"transition": "(+1/-1)", "above_valence_band_eV": {"HSE06": 4.0, "PBE0": 4.39, "r2SCAN": 3.23, "r2SCAN_in_the_large_cell": 3.23}, "below_conduction_band_in_HSE06_eV": 1.21}], "levels_of_metastable_charges_between": [{"transition": "(+1/0)", "above_valence_band_eV": {"HSE06": 5.01}, "below_conduction_band_in_HSE06_eV": 0.2}, {"transition": "(0/-1)", "above_valence_band_eV": {"HSE06": 2.99}, "below_conduction_band_in_HSE06_eV": 2.22}]}}, "states": [{"method": "HSE06", "charge": 2, "stable_for_fermi_levels_eV": [0.0, 0.45], "net_spin_μB": 1, "structure": "One O lies between the sites, with 1 O at 1.45 Å, 1 Zr at 2.11 Å and 1 Sr at 2.64 Å. One Sr lies on a 7-fold site of Zr, with 7 O at 2.34 to 2.64 Å and 1 H at 2.70 Å. One H lies between the sites, with 1 O at 0.97 Å. A 3-fold site of O is empty, 1.23 Å from the O, 1.96 Å from the Sr and 3.88 Å from the H. Its largest moments, in μB, are 0.58 on O.", "energy_eV": {"HSE06": 627.41}, "of_which_Kumagai_Oba_correction_eV": 0.287, "nearest_atoms": ["O -0.43 -1.51 0.35", "Sr 0.53 0.94 0.57", "H 0.39 1.20 -2.11", "O -0.05 0.41 -1.76", "O -0.81 -2.91 0.23", "O -0.61 2.82 -2.44", "Zr -2.46 -1.69 0.91", "Zr 0.32 -1.38 3.23", "O 1.47 2.51 2.02", "O -1.56 1.98 0.11", "Zr -1.97 1.36 -1.88", "O 1.85 2.53 -0.79", "O 1.76 -0.28 2.23", "O 2.31 -0.33 -0.61", "O -1.48 -2.31 2.73", "O 2.21 2.37 -3.38", "O -0.88 0.24 3.69", "Zr 1.19 -1.36 -2.17", "O 0.42 -0.68 -4.12", "O 1.38 -2.89 1.93", "O 1.81 -2.84 -0.74", "Zr 1.16 3.97 -2.15", "O 2.70 -0.16 -3.18", "O -0.60 -2.36 -2.44", "O -2.93 -0.23 -0.54", "Zr 1.58 0.87 -4.81"], "next_state_found": {"method": "HSE06", "higher_by_eV": {"HSE06": 0.44}, "net_spin_μB": 1, "structure": "One Sr lies on a 7-fold site of Zr, with 7 O at 2.29 to 2.51 Å and 1 H at 2.69 Å. One H lies between the sites, with 1 O at 0.97 Å. Those two atoms are 2.69 Å apart. Of the host's other atoms, these have drawn together: O–O from 2.55 to 1.46 Å. Of the host's other atoms, these have drawn apart: O–Zr from 2.07 to 2.74 Å. Its largest moments, in μB, are 0.56 on O and 0.40 on O."}}, {"method": "HSE06", "charge": 1, "stable_for_fermi_levels_eV": [0.45, 1.1], "net_spin_μB": 0, "structure": "One O lies between the sites, with 1 O at 1.45 Å, 1 Zr at 2.11 Å and 1 Sr at 2.66 Å. One Sr lies on a 7-fold site of Zr, with 7 O at 2.28 to 2.66 Å and 1 H at 2.74 Å. One H lies between the sites, with 1 O at 0.97 Å. A 3-fold site of O is empty, 1.26 Å from the O, 1.98 Å from the Sr and 3.90 Å from the H.", "energy_eV": {"HSE06": 627.862}, "of_which_Kumagai_Oba_correction_eV": 0.069, "nearest_atoms": ["O -0.44 -1.51 0.35", "Sr 0.59 0.92 0.58", "H 0.34 1.20 -2.14", "O -0.05 0.40 -1.74", "O -0.82 -2.91 0.25", "O -0.60 2.84 -2.42", "Zr -2.46 -1.66 0.94", "O -1.35 2.02 0.14", "Zr 0.33 -1.37 3.25", "O 1.48 2.53 2.05", "Zr -2.00 1.44 -1.73", "O 1.79 -0.28 2.27", "O 2.35 -0.34 -0.60", "O 1.88 2.55 -0.77", "O -1.48 -2.29 2.75", "O 2.21 2.38 -3.37", "O -0.88 0.24 3.71", "Zr 1.19 -1.34 -2.15", "O 0.42 -0.67 -4.11", "O 1.38 -2.88 1.95", "O 1.81 -2.84 -0.72", "O -0.60 -2.35 -2.42", "Zr 1.16 3.98 -2.12", "O 2.70 -0.14 -3.16", "Zr 1.57 0.89 -4.79", "O -2.95 -0.18 -0.49"], "next_state_found": {"method": "HSE06", "higher_by_eV": {"HSE06": 0.09}, "net_spin_μB": 0, "structure": "One O lies between the sites, with 1 O at 1.45 Å, 1 H at 1.84 Å, 1 Zr at 2.10 Å and 1 Sr at 2.78 Å. One Sr lies on a 7-fold site of Zr, with 7 O at 2.28 to 2.78 Å and 1 H at 2.71 Å. One H lies between the sites, with 1 O at 0.97 Å. A 3-fold site of O is empty, 1.27 Å from the O, 2.03 Å from the Sr and 2.37 Å from the H."}}, {"method": "HSE06", "charge": 0, "stable_for_fermi_levels_eV": null, "net_spin_μB": 1, "structure": "One Sr lies on a 7-fold site of Zr, with 7 O at 2.32 to 2.51 Å and 1 H at 2.78 Å. One H lies between the sites, with 1 O at 0.97 Å. Those two atoms are 2.78 Å apart. Its largest moments, in μB, are 0.56 on O and 0.41 on O.", "energy_eV": {"HSE06": 629.146}, "of_which_Kumagai_Oba_correction_eV": 0}, {"method": "HSE06", "charge": -1, "stable_for_fermi_levels_eV": [1.1, 4.37], "net_spin_μB": 0, "structure": "One H lies between the sites, with 1 O at 0.97 Å. One Sr lies on a 7-fold site of Zr, with 7 O at 2.29 to 2.47 Å. Those two atoms are 3.13 Å apart.", "energy_eV": {"HSE06": 630.058}, "of_which_Kumagai_Oba_correction_eV": 0.081, "nearest_atoms": ["H 0.77 0.87 1.05", "Sr -0.77 -0.87 -1.05", "O 0.18 0.10 0.99", "O 0.48 2.48 1.89", "O 1.13 -2.05 -0.55", "O 0.45 0.92 -1.82", "Zr -1.38 1.46 1.68", "O 2.39 0.25 2.61", "O -1.61 -2.43 -2.58", "O 2.80 0.34 -0.03", "Zr 1.82 -1.34 1.22", "O -2.05 -2.47 0.28", "O -2.47 0.44 0.14", "O -2.03 0.37 -2.78", "O -0.51 0.75 3.54", "Zr 1.23 1.83 3.83"], "next_state_found": {"method": "HSE06", "higher_by_eV": {"HSE06": 0.02}, "net_spin_μB": 0, "structure": "One Sr lies on a 7-fold site of Zr, with 7 O at 2.29 to 2.47 Å and 1 H at 2.38 Å. One H lies between the sites, with 1 O at 0.97 Å. Those two atoms are 2.38 Å apart."}}, {"method": "HSE06", "charge": -2, "stable_for_fermi_levels_eV": null, "net_spin_μB": 1, "structure": "One H lies between the sites, with 1 O at 0.97 Å. One Sr lies on a 7-fold site of Zr, with 7 O at 2.29 to 2.48 Å and 1 H at 2.76 Å. Those two atoms are 2.76 Å apart. Its largest moments, in μB, are 0.35 on Zr.", "energy_eV": {"HSE06": 635.289}, "of_which_Kumagai_Oba_correction_eV": 0.28}, {"method": "HSE06", "charge": -3, "stable_for_fermi_levels_eV": [4.37, 5.21], "net_spin_μB": 0, "structure": "One Sr lies on a 7-fold site of Zr, with 7 O at 2.29 to 2.50 Å and 1 H at 2.78 Å. One H lies between the sites, with 2 Zr at 2.06 Å and 4 O at 2.25 to 2.33 Å. Those two atoms are 2.78 Å apart.", "energy_eV": {"HSE06": 638.808}, "of_which_Kumagai_Oba_correction_eV": 0.677, "nearest_atoms": ["Sr 1.30 -0.21 -0.45", "H -1.30 0.21 0.45", "Zr -1.48 2.20 -0.04", "Zr -1.89 0.14 2.42", "O -3.24 1.23 0.94", "O -0.79 1.81 1.95", "O -2.69 -1.44 1.17", "O 0.20 -2.09 0.26", "O -0.23 1.36 -1.28", "O 2.19 1.35 1.07", "O 0.54 -1.05 -2.57", "O 3.08 -1.51 -1.60", "O 2.68 1.38 -1.80", "O 2.63 -1.45 1.27", "Zr -3.71 -0.31 -0.48", "O -2.17 -1.45 -1.48", "O -2.73 1.19 -1.73", "O -0.19 -0.96 2.79"], "next_state_found": {"method": "HSE06", "higher_by_eV": {"HSE06": 0.08}, "net_spin_μB": 0, "structure": "One H lies between the sites, with 2 Zr at 1.97 to 2.05 Å and 4 O at 2.14 to 2.34 Å. One Sr lies on a 7-fold site of Zr, with 7 O at 2.29 to 2.48 Å and 1 H at 2.85 Å. Those two atoms are 2.85 Å apart."}}], "search": {"charges_tried": [-5, -4, -3, -2, -1, 0, 1, 2], "r2SCAN_relaxations_in_the_small_cell": 467, "r2SCAN_relaxations_in_the_main_cell": 45, "HSE06_relaxations": 42}, "host_crystal": {"lattice": "relaxed in r²SCAN", "primitive_cell_Å": ["5.1540 0.0000 -0.0098", "0.0000 5.2256 0.0000", "-0.8618 0.0000 5.2606"], "atoms_Å": ["Zr 0.9036 0.2201 1.5249", "Zr 3.3885 5.0055 3.7259", "Zr 3.8195 2.8328 1.0956", "Zr 0.4727 2.3927 4.1552", "O -0.1904 3.8812 2.7459", "O 4.4826 1.3444 2.5049", "O 4.0516 1.2684 5.1352", "O 0.2405 3.9572 0.1156", "O 1.6574 0.8734 3.4432", "O 2.6348 4.3522 1.8076", "O 2.2039 3.4861 4.4379", "O 2.0883 1.7394 0.8129"], "static_permittivity_in_r2SCAN_xx_yy_zz": [22.5, 21.0, 16.8], "supercells": {"small": {"atoms": 72, "nearest_image_Å": 9.6}, "main": {"atoms": 144, "nearest_image_Å": 12.5, "matrix": [[-1, -2, -1], [1, -2, 1], [-2, 1, 1]], "k_point": [0.23, -0.23, 0.208]}, "large": {"atoms": 288, "nearest_image_Å": 16}}}, "notes_on_the_results": {"notes_with_values_in_HSE06_unless_they_name_another_method": ["Sr_Zr–H_i(+2) has more of the host's atoms off their sites than at -1, so its further carriers may be held by the rearranged host as much as by the defect.", "Sr_Zr–H_i(+2) wasn't searched in full, and its shape wasn't carried to further charges.", "Sr_Zr–H_i(+1) has more of the host's atoms off their sites than at -1, so its further carriers may be held by the rearranged host as much as by the defect.", "Sr_Zr(+2) has more bonds between the host's anions than at -2, so its further holes may be held by the rearranged host as much as by the defect.", "Sr_Zr(0) has more of the host's atoms off their sites than at -2, so its further carriers may be held by the rearranged host as much as by the defect.", "Sr_Zr(+1) has a state in which atoms of the host have joined or left their sites to take the further holes, which isn't counted. It would lie under the less positive charges for a Fermi level below 0.81 eV.", "Sr_Zr(+2) has a state in which atoms of the host have joined or left their sites to take the further holes, which isn't counted. It would lie under the less positive charges for a Fermi level below 0.77 eV. The state that is given lies 0.84 eV above it.", "In HSE06 the host traps a hole by itself, 0.17 eV from the band's edge, so a further one that a defect holds no more than 0.05 eV deeper isn't counted."]}, "run_times": ["search of many r²SCAN relaxations, four at a time, in the small cell, 12 runs (72 to 73 atoms): 635 to 1,722 s each on 16 vCPUs (AMD EPYC).", "r²SCAN relaxation, in the main cell, 46 runs: 39 to 320 s each on 8 vCPUs (AMD EPYC, Intel Xeon).", "HSE06 band edges, in the primitive cell (12 atoms): 15 s on 32 vCPUs (AMD EPYC).", "r²SCAN band edges, in the primitive cell, 2 runs (12 atoms): 4 to 33 s each on 32 vCPUs (AMD EPYC).", "HSE06 relaxation, in the main cell, 43 runs: 6 to 41 s each on one H100.", "r²SCAN relaxation, in the large cell, 5 runs: 4 to 12 s each on one H100.", "PBE0 relaxation, in the main cell, 5 runs: 5 to 8 s each on one H100.", "PBE0 band edges, in the primitive cell (12 atoms): 13 s on 32 vCPUs (AMD EPYC)."]}